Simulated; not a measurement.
{"formula": "AgHgSBr", "space_group": "Pmma", "property": "Seebeck coefficient against doping and temperature", "of": {"carriers": "holes"}, "method": {"name": "Boltzmann equation at a constant relaxation time, on r²SCAN's bands with spin–orbit coupling and without rVV10", "program": "The DFT code and BoltzTraP2 26.3.1", "known_error": "In our only tests with gaps over 1 eV in r²SCAN, on three oxides and TiCoSb, whose gaps reach 2.2 eV, it fell short of all 14 measured coefficients, typically by a third. Our checks add no k-points between the lines that a note describes, so a value can occasionally be off by several times what they show, above all where many bands cross near an edge, as in a supercell."}, "notes": ["Each mass is that of one parabolic band with as many holes and the same conductivity or Seebeck coefficient.", "The values without an axis are for grains of all orientations side by side.", "While one sign of carrier conducts, the coefficient depends on how the relaxation time changes with energy, and not on its length. The second set of values has scattering in proportion to the density of states, which in doped crystals missed measurements by more, nearly always falling short, and sometimes had the wrong sign.", "Doping only moves the Fermi level in the static crystal's bands, which is crude at 10²¹ per cm³. Phonon drag and polarons are left out, and whether the crystal can be so doped or so heated isn't calculated.", "The remaining notes are on the crystal's structure and ground state.", "A real form can lie above another if it is made at high pressure or temperature. DFT can also misrank two forms, as r²SCAN puts rutile above anatase, and hcp Co above bcc.", "r²SCAN+rVV10 puts Cu's and Ag's filled d levels too high, so such a compound's gap is typically 0.6 to 1.1 eV too narrow, and can close."], "caution": "Some of these results are doubtful; see the notes after them.", "values": {"net_doping_per_cm3": [1e+18, 1e+19, 1e+20, 1e+21], "seebeck_coefficient_microvolt_per_K": {"300 K": [695, 497, 302, 126], "600 K": [766, 568, 370, 174], "900 K": [794, 596, 398, 198]}, "seebeck_coefficient_with_scattering_by_density_of_states_microvolt_per_K": {"300 K": [630, 432, 240, 102], "600 K": [737, 539, 342, 160], "900 K": [752, 580, 383, 188]}, "seebeck_coefficient_by_axis_microvolt_per_K": {"a": {"300 K": [718, 520, 324, 144], "600 K": [786, 588, 389, 192], "900 K": [806, 609, 410, 209]}, "b": {"300 K": [700, 502, 306, 128], "600 K": [767, 569, 371, 174], "900 K": [795, 597, 398, 199]}, "c": {"300 K": [664, 466, 271, 97], "600 K": [738, 539, 341, 148], "900 K": [771, 574, 376, 178]}}, "conductivity_over_relaxation_time_1e18_per_ohm_m_s": {"300 K": [0.014, 0.14, 1.3, 11], "600 K": [0.01, 0.1, 1.0, 9.4], "900 K": [0.0085, 0.085, 0.85, 7.9]}, "conductivity_over_relaxation_time_by_axis_1e18_per_ohm_m_s": {"a": {"300 K": [0.0086, 0.086, 0.85, 8.0], "600 K": [0.0077, 0.077, 0.77, 7.4], "900 K": [0.0068, 0.068, 0.68, 6.5]}, "b": {"300 K": [0.023, 0.23, 2.2, 19], "600 K": [0.018, 0.18, 1.7, 16], "900 K": [0.015, 0.15, 1.4, 13]}, "c": {"300 K": [0.0099, 0.099, 0.94, 6.4], "600 K": [0.0058, 0.058, 0.57, 4.7], "900 K": [0.0042, 0.042, 0.42, 3.6]}}, "undoped_seebeck_coefficient_microvolt_per_K": {"900 K": -732}, "undoped_seebeck_coefficient_with_scattering_by_density_of_states_microvolt_per_K": {"900 K": -892}, "undoped_seebeck_coefficient_by_axis_microvolt_per_K": {"a": {"900 K": -808}, "b": {"900 K": -530}, "c": {"900 K": -827}}, "undoped_conductivity_over_relaxation_time_1e18_per_ohm_m_s": {"900 K": 0.00046}, "undoped_conductivity_over_relaxation_time_by_axis_1e18_per_ohm_m_s": {"a": {"900 K": 0.00057}, "b": {"900 K": 0.0004}, "c": {"900 K": 0.00041}}, "undoped_carriers_of_each_sign_per_cm3": {"900 K": 5300000000000000.0}, "fermi_level_below_the_valence_band_top_eV": {"300 K": [-0.15, -0.09, -0.02, 0.05], "600 K": [-0.35, -0.23, -0.11, 0.02], "900 K": [-0.57, -0.39, -0.21, -0.02]}, "conductivity_mass_in_electron_masses": {"300 K": [2.0, 2.0, 2.1, 2.5], "600 K": [2.7, 2.7, 2.7, 3.0], "900 K": [3.3, 3.3, 3.3, 3.6]}, "seebeck_mass_in_electron_masses": {"300 K": [4.8, 4.8, 4.8, 4.8], "600 K": [4.1, 4.1, 4.1, 3.8], "900 K": [3.4, 3.4, 3.4, 3.2]}, "highest_power_factor_over_relaxation_time_1e10_W_per_m_K2_s": {"300 K": 19, "600 K": 29, "900 K": 31}, "doping_at_that_power_factor_per_cm3": {"300 K": 6e+20, "600 K": 9e+20, "900 K": 1e+21}, "seebeck_coefficient_at_that_power_factor_microvolt_per_K": {"300 K": 164, "600 K": 184, "900 K": 198}, "gap_of_these_bands_eV": 1.64}, "structure": {"cell": {"a": 9.209, "b": 4.711, "c": 9.61}, "sites": [["Ag", "4i", 0.0864, 0, 0.2898], ["Hg", "2b", 0, 0.5, 0], ["Hg", "2f", 0.25, 0.5, 0.7277], ["S", "4j", -0.008, 0.5, 0.7521], ["Br", "2e", 0.25, 0, 0.0109], ["Br", "2e", 0.25, 0, 0.5259]], "relaxed_in": "r²SCAN+rVV10", "starting_structure": "a measured one from the Crystallography Open Database"}, "ground_state": {"method": "r²SCAN+rVV10", "program": "dft", "energy_above_hull_meV_per_atom": 10, "magnetic_order": "none"}, "notes_on_the_results": {"notes": ["The bands have a gap of 1.64 eV, against a gap of 1.64 eV without spin–orbit coupling.", "Within 0.3 eV of their top, the valence bands have maxima at a point near k = (0, 0.19, 0.5) (2 valleys), at a point near k = (0.5, 0.18, 0) (2 valleys), at a point near k = (0.5, 0.18, 0) (2 valleys, 0.06 eV lower) and at the zone-boundary point k = (0, 0.5, 0) (one valley, 0.09 eV lower). Here k is in the reciprocal axes of the conventional cell. Valleys with a barrier of under 15 meV between them count as one. Where two bands cross, the interpolation can make the crossing look like a valley.", "The sums count the calculated bands' states within 1.2 eV of the band edges, with BoltzTraP2's limit on the Fermi function's argument (fd._FD_XMAX) set to 60. For the second set, our script finds the mean squared velocity at each energy in bins of 0.005 meV, on up to eight randomly shifted k-meshes.", "BoltzTraP2 interpolated the bands from 507 k-points that symmetry leaves distinct, and misses further points near the edges by about 1 meV. The crystal's lattice planes lie up to 9.6 Å apart, so each k-point near a band edge was put on a line of 12 across the zone, at right angles to those planes. As a check, the sums were repeated with lines of half as many, and with a Fourier series that is smoother from one line to the next, each time with other random shifts. That changes the given tables of Seebeck coefficients and conductivities by 1% or less, with a coefficient's size taken as at least 86 μV/K and at most 500.", "At 900 K and light doping, the undoped crystal's own electrons and holes shrink the second set's values. Those values then hang on the gap.", "The undoped values hang on the gap, and the coefficient above all on the assumption that electrons and holes have the same relaxation time. At 900 K they hold only for a perfect crystal, since a real one's defects can outnumber so few carriers. At 300 and 600 K so few carriers cross the gap that they aren't given.", "The highest power factor is sought among the dopings of 10¹⁷ to 10²¹ per cm³ that give the coefficient the carriers' own sign, and leave the Fermi level within 0.5 eV of the gap. At 900 K it is still rising at one of those limits.", "The remaining notes are on the crystal's structure and ground state.", "The crystal lies 10 meV per atom above another structure of this formula, one from our own calculations in space group Pbam."]}, "run_times": {"this_property": ["r²SCAN single point, 2 runs (16 atoms): 17 s (24 k-points) and 29 s (90 k-points) on 4 vCPUs (AMD EPYC).", "r²SCAN single point with band energies, 2 runs (16 atoms, 24 k-points): 10 s (bands at 37 k-points) and 13 s (bands at 55 k-points) on 16 vCPUs (AMD EPYC).", "r²SCAN single point with band energies, 3 runs (16 atoms, 24 k-points): from 15 s (bands at 10 k-points) to 24 s (bands at 17 k-points) on 4 vCPUs (AMD EPYC), summing to 61 s.", "r²SCAN+SOC single point with band energies, 3 runs (16 atoms, 24 k-points): from 21 s (bands at 24 k-points) to 2.4 min (bands at 148 k-points) on 16 vCPUs, summing to 3.5 min.", "r²SCAN+SOC single point with band energies, 2 runs (16 atoms, 24 k-points): 1.7 min (bands at 157 k-points) and 2.0 min (bands at 158 k-points) on 16 vCPUs (Intel Xeon).", "BoltzTraP2, band interpolation and Boltzmann transport, 3 runs (16 atoms, 15 bands): from 12 s to 14 s (both of those: 507 irreducible k-points) on 4 vCPUs, summing to 38 s.", "BoltzTraP2, band interpolation and search for valleys (16 atoms, 15 bands, 198 irreducible k-points): 2 s on 4 vCPUs (AMD EPYC).", "Together these used 2.2 vCPU-hours."]}}